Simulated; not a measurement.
{"title": "First ligand exchange, on α-cristobalite SiO₂(101) with 4.9 single silanols per nm²: SnBr₄ binds at O–H and loses Br as HBr", "sort": "first ligand exchange", "process": "Steps of this sort occur in a precursor's half-cycle of atomic layer deposition. These molecules and this surface are one of many combinations that were calculated for comparison, and need not be a working process.", "equation": "O–H* + SnBr₄ → O–SnBr₃* + HBr", "notation": "A star marks what is bound to the surface.", "surface": "α-cristobalite SiO₂(101) with 4.9 single silanols per nm²", "molecules": ["SnBr₄, tin tetrabromide", "HBr, hydrogen bromide"], "series": [{"series": "on several surfaces: SnBr₄ binds at X–H and loses Br as HBr", "what_changes": "the surface", "here": "α-cristobalite SiO₂(101) with 4.9 single silanols per nm²"}, {"series": "on α-cristobalite SiO₂(101) with 4.9 single silanols per nm²: MBr₄ binds at O–H and loses Br as HBr", "what_changes": "the central atom M", "here": "Sn"}, {"series": "on α-cristobalite SiO₂(101) with 4.9 single silanols per nm²: SnL₄ binds at O–H and loses L as HL", "what_changes": "the ligand L", "here": "Br"}], "method": {"slab": "The slab was cut from the bulk crystal, with two sheets of tetrahedra. Its lowest layers are held at the bulk's places, and their cut bonds are capped with H. Its top was annealed with the learned potential PET-MAD-S 1.6, and r²SCAN+rVV10 then chose among several forms. The cell has r²SCAN+rVV10's own lattice constants. For this record DFT relaxed all but the 40 held atoms of the slab's 112 (Si₃₂H₁₆O₆₄), in a periodic cell of 12.86 by 12.86 Å at 99° (1.63 nm²) that is 27.5 Å high. Any DFT that went into making the slab beforehand, as for its lattice constants, was done in our DFT code, another plane-wave PAW code.", "dft": "Plane-wave PAW DFT in VASP 6.6.1, with a cutoff of 500 eV, the Γ point alone, Gaussian smearing of 0.01 eV and a dipole correction. Each gas is one molecule in a box, at the same cutoff. The PAW datasets are VASP's Br_GW, H_GW, O_GW_new, Si and Sn_d, whose projectors are applied in real space on slabs. Structures were converged on r²SCAN+rVV10's own forces, to 0.03 eV/Å unless a doubt says otherwise, by our optimiser, in which a learned potential only chooses the next point. Each energy is then a single point from a fresh start, with its total moment held at a whole number. Where a closed shell on a slab had orbitals that polarise easily, or a narrow gap, a start with opposed moments was tried too, and a triplet if that won, if the gap was narrow or, in r²SCAN+rVV10, if one atom had filled and empty levels close together. A molecule with a small gap was tried at other total moments. Other methods began from r²SCAN+rVV10's moments, and on a slab kept an open shell's total. The lowest state is given, and that search can miss a lower one. The values in HSE06-D3(BJ), rev-vdW-DF2 and RPBE are such single points on r²SCAN+rVV10's structures, and not those methods' own minima or saddles. RPBE has no dispersion term, so can put a state that dispersion binds, as it does a large adsorbed molecule, far too high. Short launches in RPBE start each run, seed its spins, and print the charges of r²SCAN+rVV10's orbitals, which they then hold still. Their energies and forces, of which VASP can warn, aren't used.", "search": "Paths were searched with the potential PET-MAD (PET-MAD-S 1.6, learned from r²SCAN without spin), with D3(BJ) added. From 16 choices of reacting atoms it relaxed 204 poses with the bonds half made, tried to climb from 32 of them to saddles, and drove the bonds from 20 other starts, and found 40 paths, repeats included. The choices were of these sorts: at an OH bonded to one Si, with that group's own hydrogen; at an OH bonded to one Si, with the proton of a neighbour, an OH bonded to one Si; at an OH bonded to one Si, with that group's own hydrogen, from a start that also touches an OH bonded to one Si. A second learned potential made 162 further searches for saddles and relaxed 200 poses of the adsorbed gas. 9 of the lowest paths were then tried in DFT. Each saddle has a negative curvature in DFT, and was followed down on both sides. A lower path, or another reaction altogether, may exist. Any barrier between the gas and the path's start wasn't searched for in DFT.", "clusters": "A value “on a cluster” is the slab's in HSE06-D3(BJ), plus the named method's less HSE06-D3(BJ)'s on H8Br4O2Si2Sn, which is cut from each structure around the reacting atoms, with H on its 6 cut bonds. A gas is its own cluster. Those runs are PySCF's, all-electron and scalar-relativistic (X2C), with density fitting and no counterpoise correction. The functionals are in x2c-TZVPPall with added diffuse functions, and the VV10 and rVV10 terms are evaluated on densities that were converged without them. Whatever the cluster leaves out, such as most of a molecule's binding by dispersion, stays the hybrid's. As a test of the cut, the change from r²SCAN+rVV10 to HSE06-D3(BJ) in the barrier differs by 0.00 eV between cluster and slab, or 0% of that value. In six other cases, ωB97M-V's values on a cluster lay a mean 0.07 eV (6%) from its values on the whole slab in our DFT code, mostly binding more, and 0.19 eV (25%) for one adsorption.", "zero_point_terms": "They are harmonic, from the vibrations of 11 atoms at and around the reacting bonds, with all the others held. Each is for r²SCAN+rVV10's own states, and needn't suit a method whose value is between others. DFT's are from central differences of 0.03 Å, which soften the turning of an X–H, so that a free H₂'s or HF's reads up to about 200i cm⁻¹. "}, "known_errors": ["This sort of step missed our check against measurements. Against 4 measured apparent activation energies, of silanes with silica's OH and of water with Al–CH₃, with zero-point terms added, r²SCAN+rVV10 was off by 0.27 eV on average (31% of their mean size), and too low in 2. On the same structures the error was 0.26 eV (30%) in HSE06-D3(BJ), 0.28 eV (33%) in rev-vdW-DF2, 0.48 eV (56%) in RPBE. Of 5 differences over 0.3 eV between those cases, r²SCAN+rVV10 had the right sign in 3, and was off by 0.45 eV (55%) on average. One reference was measured in supercritical CO₂, and one is our slope through two measured rates. No barrier of a metal precursor, or on a nitride, was checked. As a rough test of energies, one molecule's ligand exchanges in r²SCAN+rVV10 released this share of a whole cycle's measured heat, which includes the film's condensation: 72% for Al₂O₃. These checks, and any counts of repeated searches, are from calculations in our DFT code, another code. On our DFT code's structures for 81 cases, VASP's barriers and energies differed from that code's by a mean 0.016 eV in r²SCAN+rVV10 (1.4% of their mean size), by 0.009 eV or less in HSE06-D3(BJ) and RPBE (under 1%), and by 0.031 eV in rev-vdW-DF2 (3%). In the 38 quickest of 64 cases that were repeated whole, r²SCAN+rVV10's values differed by a median 0.013 eV (1%). But three of those searches ended with another path or site, and had values up to fourfold, or 1.5 eV, apart.", "In 97 random steps of this kind, searched with one potential, a second search with twice the tries found a path more than 0.1 eV lower, or one with no barrier, in 16, where barriers averaged 0.9 eV. Three slower ones hadn't ended, and neither search can find a mechanism that wasn't among its routes.", "In our DFT code, a finer k-mesh moved barriers and reaction energies by under 0.01 eV on average (under 1%), and by 0.17 eV at most.", "Energies are electronic ones, extrapolated to no smearing, with no zero-point, thermal or entropy terms and no spin–orbit coupling. They hold for this slab and coverage, and the slab's size wasn't varied for this case."], "reacting_bonds": {"site_and_mechanism": "at an OH bonded to one Si, with the proton of a neighbour, an OH bonded to one Si", "bonds_to_form": ["H101–Br115", "Sn113–O105"], "bonds_to_break": ["O97–H101"], "pairs_that_the_search_drew_together": ["H109–O97"], "bonds_free_to_break_or_stay": ["Sn113–Br115", "O105–H109"]}, "outcome": "Two saddles were found on the path. The path's largest rise is from the adsorbed complex to the products apart.", "values": [{"quantity": "barrier", "definition": "The energy of saddle 1 less that of the adsorbed complex. It's the path's largest rise from a minimum to a later saddle. The path itself starts 0.20 eV above the latter, and no barrier between those two was calculated.", "eV": {"r²SCAN+rVV10": 0.77, "HSE06-D3(BJ)": 0.86, "rev-vdW-DF2": 0.77, "RPBE": 1.14, "ωB97M-V on a cluster": 0.97}, "agreement": "The slab's 3 methods with dispersion span 0.09 eV, or 12% of r²SCAN+rVV10's value.", "zero_point_term_to_add_eV": {"r²SCAN+rVV10": -0.07}}, {"quantity": "saddle's energy from the gas", "definition": "The energy of saddle 1 less that of the reactants apart. It's negative where the saddle lies below the gas's level.", "eV": {"r²SCAN+rVV10": 0.17, "HSE06-D3(BJ)": 0.15, "rev-vdW-DF2": 0.25, "RPBE": 1.46, "ωB97M-V on a cluster": 0.24}, "agreement": "The slab's 3 methods with dispersion agree on the sign, and span 0.10 eV, or 59% of r²SCAN+rVV10's value. RPBE, without dispersion, has the same sign as r²SCAN+rVV10.", "zero_point_term_to_add_eV": {"r²SCAN+rVV10": -0.05}}, {"quantity": "reverse barrier", "definition": "The energy of saddle 1 less that of the path's end. It's the largest such rise on the way back from the path's end.", "eV": {"r²SCAN+rVV10": 0.21, "HSE06-D3(BJ)": 0.32, "rev-vdW-DF2": 0.23, "RPBE": 0.61, "ωB97M-V on a cluster": 0.41}, "agreement": "The slab's 3 methods with dispersion span 0.11 eV, or 52% of r²SCAN+rVV10's value.", "zero_point_term_to_add_eV": {"r²SCAN+rVV10": 0.03}}, {"quantity": "largest rise", "definition": "Each method's own largest rise from one state to a later one, between the reactants and the products, among the states that it calculated. In r²SCAN+rVV10 it's from the adsorbed complex to the products apart.", "eV": {"r²SCAN+rVV10": 1.09, "HSE06-D3(BJ)": 1.08, "rev-vdW-DF2": 1.03, "RPBE": 1.46, "ωB97M-V on a cluster": 1.04}, "agreement": "The slab's 3 methods with dispersion span 0.06 eV, or 6% of r²SCAN+rVV10's value.", "zero_point_term_to_add_eV": {"r²SCAN+rVV10": -0.16}}, {"quantity": "adsorption energy", "definition": "The energy of the adsorbed complex less that of the reactants apart. It's negative where the gas binds, before it reacts. Places near the reacting sites were searched, and DFT also began from the lowest pose of a separate search over the whole face.", "eV": {"r²SCAN+rVV10": -0.6, "HSE06-D3(BJ)": -0.71, "rev-vdW-DF2": -0.51, "RPBE": 0.32, "ωB97M-V on a cluster": -0.73}, "agreement": "The slab's 3 methods with dispersion agree on the sign, and span 0.20 eV, or 33% of r²SCAN+rVV10's value. RPBE, without dispersion, has the opposite sign to r²SCAN+rVV10.", "zero_point_term_to_add_eV": {"r²SCAN+rVV10": 0.03}}, {"quantity": "reaction energy", "definition": "The energy of the products apart less that of the reactants apart. It's negative where the step releases energy. The surface after was relaxed from this path's end, and may not be in its lowest form.", "eV": {"r²SCAN+rVV10": 0.49, "HSE06-D3(BJ)": 0.38, "rev-vdW-DF2": 0.52, "RPBE": 0.89, "ωB97M-V on a cluster": 0.31}, "agreement": "The slab's 3 methods with dispersion agree on the sign, and span 0.14 eV, or 29% of r²SCAN+rVV10's value. RPBE, without dispersion, has the same sign as r²SCAN+rVV10.", "zero_point_term_to_add_eV": {"r²SCAN+rVV10": -0.13}}, {"quantity": "reaction energy to the lowest product found", "definition": "The same equation's energy, to the lowest product of a separate search over sites and conformers, which a learned potential proposed and DFT relaxed. No path to that product was calculated. This case's series take this value. Its route or site, before it relaxed: at an OH bonded to one Si, with the proton of a neighbour, an OH bonded to one Si. In it O98 is bonded to Si74 and Sn113; H102 is bonded to O105; O105 is bonded to H102 and Si81; Sn113 is bonded to O98, Br116, Br115 and Br117.", "eV": {"r²SCAN+rVV10": 0.39, "HSE06-D3(BJ)": 0.26, "rev-vdW-DF2": 0.41, "RPBE": 0.91}, "agreement": "The slab's 3 methods with dispersion agree on the sign, and span 0.15 eV, or 38% of r²SCAN+rVV10's value. RPBE, without dispersion, has the same sign as r²SCAN+rVV10."}, {"quantity": "reaction energy before anything leaves", "definition": "The energy of the path's end less that of the reactants apart.", "eV": {"r²SCAN+rVV10": -0.03, "HSE06-D3(BJ)": -0.17, "rev-vdW-DF2": 0.03, "RPBE": 0.85, "ωB97M-V on a cluster": -0.17}, "agreement": "The slab's 3 methods with dispersion lie on both sides of zero, and span 0.20 eV.", "zero_point_term_to_add_eV": {"r²SCAN+rVV10": -0.08}}, {"quantity": "desorption energy of what leaves", "definition": "The energy of the products apart less that of the path's end. It includes the surface's relaxation afterwards, and no barrier to it was searched for.", "eV": {"r²SCAN+rVV10": 0.52, "HSE06-D3(BJ)": 0.54, "rev-vdW-DF2": 0.49, "RPBE": 0.03, "ωB97M-V on a cluster": 0.48}, "agreement": "The slab's 3 methods with dispersion agree on the sign, and span 0.05 eV, or 10% of r²SCAN+rVV10's value.", "zero_point_term_to_add_eV": {"r²SCAN+rVV10": -0.05}}], "rate_constants": {"about": "log₁₀ of rates in s⁻¹ over one saddle at one site, by harmonic transition-state theory. Each takes its method's energies, and r²SCAN+rVV10's quantum vibrations of the atoms that the zero-point terms cover, with those under 50 cm⁻¹ raised to that. The spread is that of the methods with dispersion. It isn't the whole error, since tunnelling, other paths, anharmonic motion and the other atoms' entropy are left out. None is given where a barrier is too low for the theory, or from a molecule that the method binds by under 3kT. They haven't been checked against measurements, and aren't rates of growth or etching.", "tables": [{"of": "From the gas over saddle 1. It's for a free site and an ideal gas at 1 Torr, and holds while adsorbed molecules mostly desorb again. None is given where they would mostly fill the site. The products lie above this saddle, so the whole step can be far slower.", "rates": [{"celsius": 100, "log10_per_second": {"r²SCAN+rVV10": -3.2, "HSE06-D3(BJ)": -3.0, "rev-vdW-DF2": -4.4, "RPBE": -20.7, "ωB97M-V on a cluster": -4.2}, "spread_in_decades": 1.4}, {"celsius": 200, "log10_per_second": {"r²SCAN+rVV10": -2.8, "HSE06-D3(BJ)": -2.6, "rev-vdW-DF2": -3.7, "RPBE": -16.6, "ωB97M-V on a cluster": -3.6}, "spread_in_decades": 1.1}, {"celsius": 300, "log10_per_second": {"r²SCAN+rVV10": -2.5, "HSE06-D3(BJ)": -2.4, "rev-vdW-DF2": -3.3, "RPBE": -13.9, "ωB97M-V on a cluster": -3.2}, "spread_in_decades": 0.9}, {"celsius": 400, "log10_per_second": {"r²SCAN+rVV10": -2.3, "HSE06-D3(BJ)": -2.2, "rev-vdW-DF2": -2.9, "RPBE": -12.0, "ωB97M-V on a cluster": -2.8}, "spread_in_decades": 0.7}]}, {"of": "From the adsorbed complex over saddle 1. The molecule can desorb instead, so this doesn't rank gases by how readily they react. The products lie above this saddle, so the whole step can be far slower.", "rates": [{"celsius": 100, "log10_per_second": {"r²SCAN+rVV10": 2.3, "HSE06-D3(BJ)": 1.1, "rev-vdW-DF2": 2.4, "RPBE": null, "ωB97M-V on a cluster": -0.4}, "spread_in_decades": 2.8}, {"celsius": 200, "log10_per_second": {"r²SCAN+rVV10": 4.3, "HSE06-D3(BJ)": 3.3, "rev-vdW-DF2": 4.3, "RPBE": null, "ωB97M-V on a cluster": 2.1}, "spread_in_decades": 2.2}, {"celsius": 300, "log10_per_second": {"r²SCAN+rVV10": 5.5, "HSE06-D3(BJ)": 4.7, "rev-vdW-DF2": 5.5, "RPBE": null, "ωB97M-V on a cluster": 3.7}, "spread_in_decades": 1.8}, {"celsius": 400, "log10_per_second": {"r²SCAN+rVV10": 6.4, "HSE06-D3(BJ)": 5.7, "rev-vdW-DF2": 6.4, "RPBE": null, "ωB97M-V on a cluster": 4.9}, "spread_in_decades": 1.5}]}, {"of": "Backwards from the path's end over saddle 1. The molecule can desorb instead, so this doesn't rank gases by how readily they react.", "rates": [{"celsius": 100, "log10_per_second": {"r²SCAN+rVV10": 8.2, "HSE06-D3(BJ)": 6.6, "rev-vdW-DF2": 7.9, "RPBE": null, "ωB97M-V on a cluster": 5.4}, "spread_in_decades": 2.8}, {"celsius": 200, "log10_per_second": {"r²SCAN+rVV10": 8.8, "HSE06-D3(BJ)": 7.6, "rev-vdW-DF2": 8.6, "RPBE": null, "ωB97M-V on a cluster": 6.6}, "spread_in_decades": 2.2}, {"celsius": 300, "log10_per_second": {"r²SCAN+rVV10": 9.2, "HSE06-D3(BJ)": 8.2, "rev-vdW-DF2": 9.0, "RPBE": null, "ωB97M-V on a cluster": 7.3}, "spread_in_decades": 1.9}, {"celsius": 400, "log10_per_second": {"r²SCAN+rVV10": 9.4, "HSE06-D3(BJ)": 8.6, "rev-vdW-DF2": 9.3, "RPBE": null, "ωB97M-V on a cluster": 7.9}, "spread_in_decades": 1.5}]}]}, "notes": ["Where two minima follow each other on the path, the saddle between them wasn't located. They can differ in conformation or in bonding.", "HSE06-D3(BJ)'s exact exchange is on VASP's coarser grid (PRECFOCK = Fast). "], "states": {"about": "All of these are r²SCAN+rVV10's, unless a key names another method. An atom's number is its place in the cell, and a bonded neighbour is any atom within about 1.3 times the sum of the covalent radii, which at a saddle can be a mere contact. Energies count from the surface before the step, with any arriving gas far away. An imaginary wavenumber is from DFT's curvature along a direction that the optimiser's model gave, so its size is roughly a lower limit. Stiff vibrations are the harmonic ones above 1300 cm⁻¹, of the atoms around the reacting bonds alone. A slab's gap and edges are those of the whole thin slab at its k-points, surface states and underside included, so they aren't the material's own. Where a molecule has no bound empty level, its LUMO is a state of its box. The dipole is the whole cell's, and is positive where its positive end is on top. Bader's charges are from VASP's smooth valence density, in basins that critic2 found, and in tests lay up to 0.23 e from those of our DFT code (about 6% of Si's, and 10% of H's). ", "in_order": [{"state": "the surface before the step", "is": "a minimum", "lengths_Å": {"O97–H101": 0.97, "H109–O97": 2.54, "O105–H109": 0.96}, "stiff_vibrations_per_cm": [3697, 3773], "bonded_neighbours_Å": {"O97": "H101 0.97, Si73 1.63", "H101": "O97 0.97", "O105": "H109 0.96, Si81 1.63", "H109": "O105 0.96"}, "bader_charges_e": {"O97": -1.53, "H101": 0.72, "O105": -1.49, "H109": 0.69}, "gap_eV": {"r²SCAN+rVV10": 6.71, "HSE06-D3(BJ)": 7.75}, "band_edges_from_the_vacuum_eV": {"r²SCAN+rVV10": {"highest_filled": -8.31, "lowest_empty": -1.6}, "HSE06-D3(BJ)": {"highest_filled": -9.2, "lowest_empty": -1.44}}, "dipole_e_Å": -0.1}, {"state": "the arriving gas", "is": "a molecule of SnBr₄", "lengths_Å": {"Sn113–Br115": 2.45}, "bonded_neighbours_Å": {"Sn113": "Br115 2.45, Br114 2.45, Br116 2.45, Br117 2.45", "Br115": "Sn113 2.45"}, "bader_charges_e": {"Sn113": 1.71, "Br115": -0.43}, "homo_lumo_gap_eV": {"r²SCAN+rVV10": 3.81, "HSE06-D3(BJ)": 4.63}}, {"state": "the adsorbed complex", "is": "a minimum off the path, the lowest that was found with the gas whole, which may lie at another site", "energy_eV": -0.6, "lengths_Å": {"Sn113–Br115": 2.46, "Sn113–O105": 2.49, "Br114–H102": 2.51}, "stiff_vibrations_per_cm": [3568, 3690], "bonded_neighbours_Å": {"H102": "O98 0.97", "O105": "H109 0.98, Si81 1.65, Sn113 2.49", "Sn113": "Br115 2.46, Br116 2.48, Br117 2.48, Br114 2.50, O105 2.49", "Br114": "Sn113 2.50", "Br115": "Sn113 2.46"}, "bader_charges_e": {"H102": 0.65, "O105": -1.51, "Sn113": 1.79, "Br114": -0.45, "Br115": -0.42, "sum over the atoms from the gas": 0.02}, "gap_eV": {"r²SCAN+rVV10": 3.26, "HSE06-D3(BJ)": 4.08}, "dipole_e_Å": -0.39}, {"state": "the path's start", "is": "a minimum", "energy_eV": -0.4, "lengths_Å": {"H101–Br115": 2.53, "Sn113–O105": 2.29, "O97–H101": 0.97, "H109–O97": 2.12, "Sn113–Br115": 2.56, "O105–H109": 0.98}}, {"state": "saddle 1", "is": "a saddle", "energy_eV": 0.17, "lengths_Å": {"H101–Br115": 2.0, "Sn113–O105": 2.09, "O97–H101": 1.03, "H109–O97": 1.07, "Sn113–Br115": 2.67, "O105–H109": 1.53}, "angles_deg": {"O97–H101–Br115": 153, "Sn113–Br115–H101": 94, "Br115–Sn113–O105": 88, "H109–O105–Sn113": 115}, "stiff_vibrations_per_cm": [1624, 2076, 2691], "bonded_neighbours_Å": {"O97": "H101 1.03, H109 1.07, Si73 1.72", "H101": "O97 1.03", "O105": "Si81 1.64, Sn113 2.09", "H109": "O97 1.07", "Sn113": "O105 2.09, Br116 2.46, Br117 2.54, Br114 2.56, Br115 2.67", "Br115": "Sn113 2.67"}, "bader_charges_e": {"O97": -1.46, "H101": 0.64, "O105": -1.46, "H109": 0.71, "Sn113": 1.91, "Br115": -0.52}, "gap_eV": {"r²SCAN+rVV10": 3.03, "HSE06-D3(BJ)": 3.82}, "dipole_e_Å": -0.66}, {"state": "intermediate 1", "is": "a minimum", "energy_eV": 0.17, "lengths_Å": {"H101–Br115": 1.97, "Sn113–O105": 2.07, "O97–H101": 1.04, "H109–O97": 1.04, "Sn113–Br115": 2.69, "O105–H109": 1.64}}, {"state": "intermediate 2", "is": "a minimum", "energy_eV": -0.03, "lengths_Å": {"H101–Br115": 1.89, "Sn113–O105": 1.99, "O97–H101": 1.07, "H109–O97": 1.01, "Sn113–Br115": 2.71, "O105–H109": 3.69}}, {"state": "saddle 2", "is": "a saddle", "energy_eV": 0.07, "lengths_Å": {"H101–Br115": 1.63, "Sn113–O105": 1.96, "O97–H101": 1.3, "H109–O97": 0.98, "Sn113–Br115": 3.1, "O105–H109": 3.61}, "angles_deg": {"O97–H101–Br115": 176, "Sn113–Br115–H101": 102, "Br115–Sn113–O105": 74, "H109–O105–Sn113": 114}, "stiff_vibrations_per_cm": [3487], "bonded_neighbours_Å": {"O97": "H109 0.98, Si73 1.68", "H101": "Br115 1.63", "O105": "Si81 1.61, Sn113 1.96", "H109": "O97 0.98", "Sn113": "O105 1.96, Br116 2.45, Br117 2.48, Br114 2.50, Br115 3.10", "Br115": "H101 1.63, Sn113 3.10"}, "bader_charges_e": {"O97": -1.45, "H101": 0.46, "O105": -1.44, "H109": 0.72, "Sn113": 1.92, "Br115": -0.47}, "gap_eV": {"r²SCAN+rVV10": 3.49, "HSE06-D3(BJ)": 4.31}, "dipole_e_Å": -0.32}, {"state": "the path's end", "is": "a minimum", "energy_eV": -0.03, "lengths_Å": {"H101–Br115": 1.47, "Sn113–O105": 1.95, "O97–H101": 1.68, "H109–O97": 0.97, "Sn113–Br115": 4.01, "O105–H109": 3.67}, "stiff_vibrations_per_cm": [2070, 3675], "bonded_neighbours_Å": {"O97": "H109 0.97, Si73 1.64", "H101": "Br115 1.47", "O105": "Si81 1.62, Sn113 1.95", "H109": "O97 0.97", "Sn113": "O105 1.95, Br116 2.44, Br114 2.45, Br117 2.46", "Br115": "H101 1.47"}, "bader_charges_e": {"O97": -1.48, "H101": 0.3, "O105": -1.42, "H109": 0.71, "Sn113": 1.91, "Br115": -0.3}, "gap_eV": {"r²SCAN+rVV10": 3.54, "HSE06-D3(BJ)": 4.39}, "dipole_e_Å": -0.06}, {"state": "the surface after the step", "is": "a minimum", "lengths_Å": {"Sn113–O105": 1.95, "H109–O97": 0.97, "O105–H109": 3.56}, "stiff_vibrations_per_cm": [3763], "bonded_neighbours_Å": {"O97": "H109 0.97, Si73 1.62", "O105": "Si81 1.62, Sn113 1.95", "H109": "O97 0.97", "Sn113": "O105 1.95, Br116 2.44, Br114 2.45, Br117 2.46"}, "bader_charges_e": {"O97": -1.48, "O105": -1.42, "H109": 0.68, "Sn113": 1.91}, "gap_eV": {"r²SCAN+rVV10": 4.03, "HSE06-D3(BJ)": 4.88}, "band_edges_from_the_vacuum_eV": {"r²SCAN+rVV10": {"highest_filled": -7.98, "lowest_empty": -3.96}, "HSE06-D3(BJ)": {"highest_filled": -8.56, "lowest_empty": -3.69}}, "dipole_e_Å": 0.08}, {"state": "the leaving gas", "is": "a molecule of HBr", "lengths_Å": {"H101–Br115": 1.42}, "stiff_vibrations_per_cm": [2647], "bonded_neighbours_Å": {"H101": "Br115 1.42", "Br115": "H101 1.42"}, "bader_charges_e": {"H101": 0.12, "Br115": -0.12}, "homo_lumo_gap_eV": {"r²SCAN+rVV10": 6.78, "HSE06-D3(BJ)": 7.31}}]}, "structures": {"about": "Positions in Å of the reacting groups and the atoms that hold them, with the vacuum along +z. The slab is periodic in its plane, so two bonded atoms may be printed a cell apart. The minima and saddles are r²SCAN+rVV10's.", "the path's start": "Si73 4.93 7.45 12.31; Si81 5.11 12.19 12.72; O97 5.08 8.33 13.68; H101 4.58 8.10 14.47; O105 4.88 11.38 14.18; H109 4.95 10.41 14.09; Sn113 3.84 11.91 16.16; Br114 4.24 14.25 15.33; Br115 3.11 9.46 16.02; Br116 5.72 11.64 17.72; Br117 1.62 12.54 17.15", "saddle 1": "Si73 4.87 7.53 12.24; Si81 5.03 12.09 12.74; O97 4.95 8.51 13.65; H101 4.29 8.33 14.42; O105 4.75 11.06 14.00; H109 4.96 9.58 13.68; Sn113 3.83 11.44 15.83; Br114 4.17 13.94 15.43; Br115 2.95 8.92 15.78; Br116 5.68 10.98 17.39; Br117 1.63 11.93 17.00", "saddle 2": "Si73 4.96 7.45 12.35; Si81 5.06 12.32 12.78; O97 5.27 8.04 13.89; H101 4.44 8.62 14.71; O105 4.88 11.56 14.19; H109 6.20 8.20 14.14; Sn113 4.40 12.19 15.98; Br114 4.84 14.63 15.64; Br115 3.42 9.26 15.80; Br116 6.03 11.41 17.63; Br117 2.08 12.44 16.84", "the path's end": "Si73 4.96 7.42 12.37; Si81 5.07 12.31 12.78; O97 5.15 8.03 13.88; H101 3.97 8.62 14.91; O105 4.90 11.68 14.27; H109 6.06 8.20 14.18; Sn113 4.83 12.60 15.99; Br114 5.70 14.88 15.74; Br115 2.96 9.05 15.89; Br116 6.16 11.26 17.53; Br117 2.50 12.84 16.73"}, "run_times": ["search for the step's paths with the learned potential PET-MAD and D3(BJ) (117 atoms): 4,032 s on 16 vCPUs (AMD EPYC).", "first guesses at the step's saddles with the learned potential PET-MAD and D3(BJ) (117 atoms): 424 s on 16 vCPUs (AMD EPYC).", "searches for saddles and their ends with a learned potential, and not DFT, 3 runs (117 atoms): 18 to 221 s each on one shared H100.", "relaxations with a learned potential, and not DFT, 2 runs (115 to 117 atoms): 30 to 34 s each on one shared H100.", "checks of the proposed structures with the learned potential PET-MAD and D3(BJ), 2 runs (117 atoms): 48 to 252 s each on 8 vCPUs (AMD EPYC, Intel Xeon).", "search for the lowest product with the learned potential PET-MAD and D3(BJ) (117 atoms): 412 s on 16 vCPUs (Intel Xeon).", "single points of a molecule or a capped cluster in HSE06-D3(BJ), ωB97M-V, r²SCAN+rVV10, in a triple-zeta basis, in PySCF, 3 runs (2 to 12 atoms): 8 to 61 s each on 8 vCPUs (Intel Xeon).", "single points of a molecule or a capped cluster in HSE06-D3(BJ), ωB97M-V, r²SCAN+rVV10, in a triple-zeta basis, in PySCF, 5 runs (15 to 17 atoms): 143 to 212 s each on 16 vCPUs (AMD EPYC, Intel Xeon)."]}